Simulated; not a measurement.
{"formula": "NiGe", "space_group": "P6_3/mmc", "property": "surface energy and work function", "of": {"face": "(1 0 -1 0)", "termination": "Ge, with 2 Ni at 1.04 Å beneath it as cut"}, "method": {"name": "r²SCAN on a slab", "program": "dft", "known_error": "In our r²SCAN tests, work functions were 0.2 eV too low on average and up to 0.7 (37 faces of 16 crystals), and five elements' mean surface energies within 21% of measurement; compounds' are untested."}, "notes": ["The slab has no spin, so any moment that Ni would take up at the face is left out.", "The surface stress is rough: in our test on one face of a metal, it went from 0.8 to 1.9 N/m with the mesh and the thickness.", "The cut breaks 22.7 Ni–Ge (2.41 Å) bonds per nm², for the two new faces together.", "The slab is bare and stoichiometric. A learned potential (PET-OMat) chose its cut and starting positions, from which r²SCAN relaxed it. A reconstruction may have been missed, and no other thickness was tried."], "structure": {"cell": {"a": 3.609, "c": 4.879}, "sites": [["Ni", "2a", 0, 0, 0], ["Ge", "2c", "1/3", "2/3", 0.25]], "relaxed_in": "r²SCAN", "starting_structure": "a calculated one from the Alexandria database", "slab": {"atoms": 20, "thickness_A": 15.6, "surface_cell": {"a": 3.61, "b": 4.88, "gamma": 90.0}}}, "values": {"surface_energy_J_per_m2": 1.44, "work_function_eV": 4.62, "tensile_surface_stress_averaged_over_directions_N_per_m": -1.0, "outer_atoms_move_out_from_slab_middle_A": {"Ge": -0.24}}, "ground_state": {"method": "r²SCAN", "program": "dft", "energy_above_hull_meV_per_atom": 28, "magnetic_order": "none"}, "notes_on_the_results": {"notes": ["The remaining notes are on the crystal's structure and ground state.", "The crystal lies 28 meV per atom above another structure of this formula, a measured one (COD 9008935) in space group Pnma."]}, "run_times": {"this_property": ["The learned potential PET-OMat, first guess at the structure, which DFT may not use (4 atoms): 9 s on 4 vCPUs (Intel Xeon).", "The learned potential PET-OMat, screening and relaxations of candidate slabs, 3 runs (at most 112 atoms): from 23 s (1 face) to 3.3 min (13 faces) on 16 vCPUs, summing to 4.3 min.", "r²SCAN relaxation in a fixed cell, 5 runs (cell with vacuum): from 12 s (12 atoms, 100 k-points, 5 steps) to 2.2 min (48 atoms, 30 k-points, 7 steps) on 16 vCPUs (AMD EPYC), summing to 4.4 min.", "r²SCAN single point, 6 runs: from 13 s (8 atoms, 1,890 k-points) to 88 s (48 atoms, 72 k-points, cell with vacuum) on 16 vCPUs (AMD EPYC), summing to 4.1 min.", "r²SCAN single point, 3 runs: from 16 s (4 atoms, 3,150 k-points) to 27 s (4 atoms, 3,780 k-points) on 4 vCPUs (AMD EPYC), summing to 68 s.", "Together these used 3.5 vCPU-hours.", "These runs were for 5 cuts of its faces together."]}}